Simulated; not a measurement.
{"formula": "Fe", "space_group": "Im-3m", "property": "the elastic constants, and the bulk, shear and Young's moduli", "method": {"name": "small strains, starting from the crystal as relaxed in r²SCAN+D3", "program": "our DFT code", "run_in": "r²SCAN+D3", "as_run": ["Our DFT code strained the relaxed crystal, in r²SCAN+D3."], "in_general": "The cell is strained slightly along each independent direction, its atoms are relaxed, and the elastic constants are read from the stresses, in the ground state's own method and magnetic order. The moduli are Hill's means for a dense polycrystal at 0 K. They say how a perfect crystal gives at first, and nothing of when it yields or breaks. Our DFT code, VASP or ABINIT gives the forces and stresses, and our own scripts fit the constants to them. Outside our DFT code they also relax the atoms, and they correct VASP's stress for its cutoff."}, "notes": ["Our DFT code strained the relaxed crystal, in r²SCAN+D3."], "structure": {"cell": {"a": 2.855}, "sites": [["Fe", "2a", 0, 0, 0]], "relaxed_in": "r²SCAN+D3", "starting_structure": "a measured one from the Crystallography Open Database"}, "values": {"bulk_modulus_in_GPa": 182, "shear_modulus_in_GPa": 69, "Young's_modulus_in_GPa": 183}, "notes_on_the_results": {"notes": ["Elastic constants in GPa (atoms relaxed under strains of about 2%): C₁₁ = 233, C₁₂ = 157, C₄₄ = 102.", "A polycrystal, by Hill's mean: bulk modulus 182 GPa, shear modulus 68.7 GPa, Young's modulus 183 GPa, Poisson's ratio 0.33."]}, "run_times": {"this_calculation": ["Our DFT code, r²SCAN+D3 relaxation in a fixed cell for the elastic constants, 2 runs (1 atom, 33×33×33 k-mesh, spin-polarised, 1 step): 17 to 99 s each on 16 vCPUs.", "Our DFT code, r²SCAN+D3 relaxation in a fixed cell for the elastic constants (1 atom, 33×33×33 k-mesh, spin-polarised, 1 step): 23 s on 4 vCPUs (Intel Xeon).", "Together these used 32 vCPU-minutes."]}}